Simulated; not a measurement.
{"formula": "Mg2Nb2O7", "space_group": "C2/m", "property": "infrared spectrum", "method": {"name": "r²SCAN, from the harmonic vibrations at Γ and the Born charges", "program": "dft", "known_error": "In our tests of r²SCAN on 200 measured infrared and Raman lines of 41 crystals, half of the frequencies were within 1.6% and nine in ten within 7%, soft ones worst, but no intensity was compared with a measurement."}, "notes": ["By symmetry, the optical modes are 8Ag + 7Bg, seen in Raman spectra alone; and 6Au + 9Bu, seen in infrared spectra alone.", "Only a few kinds of bond are examined in naming a mode's motion, so it may also stretch others.", "The lines are at their harmonic, transverse frequencies. Stability away from Γ wasn't calculated. Intensities are areas, averaged over directions and for a mole of the formula as it's written. A relative one has the largest as 100, and is null where symmetry forbids the line. Brackets give the direction of the field that is absorbed. Only the main shares of the kinetic energy are given.", "The remaining notes are on the crystal's structure and ground state.", "In a wide-gap oxide of Ti, V, Nb, Ta, Mo or W, the gap in r²SCAN is typically 0 to 15% below the measured edge of absorption, by our tests."], "caution": "Some of these results are doubtful; see the notes after them.", "structure": {"cell": {"a": 6.596, "b": 8.725, "c": 5.274, "beta": 102.08}, "sites": [["Mg", "4g", 0, 0.3156, 0], ["Nb", "4i", 0.2536, 0, 0.3903], ["O", "2c", 0, 0, 0.5], ["O", "4i", 0.4394, 0, 0.7283], ["O", "8j", 0.2218, 0.1759, 0.1985]], "relaxed_in": "r²SCAN", "starting_structure": "a calculated one from the Alexandria database"}, "values": {"infrared_active_lines": 15, "strongest_line_cm-1": 739, "its_intensity_km_per_mol": 2491, "total_intensity_km_per_mol": 11509, "highest_polar_longitudinal_frequency_cm-1": 1011, "lines": [{"frequency_cm-1": 5, "symmetry": "Au (∥ b)", "relative_intensity": 1, "raman_active": false, "kinetic_energy": "O 94%"}, {"frequency_cm-1": 32, "symmetry": "Bg", "relative_intensity": null, "raman_active": true, "kinetic_energy": "O 52%, Nb 39%"}, {"frequency_cm-1": 133, "symmetry": "Bu (⊥ b)", "relative_intensity": 23, "raman_active": false, "kinetic_energy": "O 74%, Mg 25%"}, {"frequency_cm-1": 148, "symmetry": "Bg", "relative_intensity": null, "raman_active": true, "kinetic_energy": "Mg 59%, O 40%"}, {"frequency_cm-1": 175, "symmetry": "Bu (⊥ b)", "relative_intensity": 2, "raman_active": false, "kinetic_energy": "Mg 58%, Nb 29%"}, {"frequency_cm-1": 190, "symmetry": "Ag", "relative_intensity": null, "raman_active": true, "kinetic_energy": "Nb 54%, O 36%"}, {"frequency_cm-1": 207, "symmetry": "Au (∥ b)", "relative_intensity": 3, "raman_active": false, "kinetic_energy": "O 94%"}, {"frequency_cm-1": 210, "symmetry": "Bu (⊥ b)", "relative_intensity": 72, "raman_active": false, "kinetic_energy": "O 77%"}, {"frequency_cm-1": 235, "symmetry": "Bg", "relative_intensity": null, "raman_active": true, "kinetic_energy": "Mg 59%, O 27%"}, {"frequency_cm-1": 255, "symmetry": "Bu (⊥ b)", "relative_intensity": 1, "raman_active": false, "kinetic_energy": "O 79%, Nb 16%"}, {"frequency_cm-1": 257, "symmetry": "Ag", "relative_intensity": null, "raman_active": true, "kinetic_energy": "O 74%, Nb 19%"}, {"frequency_cm-1": 260, "symmetry": "Bg", "relative_intensity": null, "raman_active": true, "kinetic_energy": "O 76%, Nb 15%"}, {"frequency_cm-1": 299, "symmetry": "Au (∥ b)", "relative_intensity": 0, "raman_active": false, "kinetic_energy": "O 76%"}, {"frequency_cm-1": 320, "symmetry": "Ag", "relative_intensity": null, "raman_active": true, "kinetic_energy": "Nb 50%, O 33%, Mg 18%"}, {"frequency_cm-1": 332, "symmetry": "Ag", "relative_intensity": null, "raman_active": true, "kinetic_energy": "O 71%, Nb 15%"}, {"frequency_cm-1": 341, "symmetry": "Au (∥ b)", "relative_intensity": 15, "raman_active": false, "kinetic_energy": "Mg 67%, O 29%"}, {"frequency_cm-1": 351, "symmetry": "Bg", "relative_intensity": null, "raman_active": true, "kinetic_energy": "O 49%, Mg 37%"}, {"frequency_cm-1": 376, "symmetry": "Ag", "relative_intensity": null, "raman_active": true, "kinetic_energy": "Mg 51%, Nb 39%"}, {"frequency_cm-1": 382, "symmetry": "Bu (⊥ b)", "relative_intensity": 20, "raman_active": false, "kinetic_energy": "O 75%, Mg 23%"}, {"frequency_cm-1": 386, "symmetry": "Bu (⊥ b)", "relative_intensity": 28, "raman_active": false, "kinetic_energy": "O 50%, Mg 45%"}, {"frequency_cm-1": 419, "symmetry": "Bg", "relative_intensity": null, "raman_active": true, "kinetic_energy": "O 72%, Mg 26%"}, {"frequency_cm-1": 454, "symmetry": "Ag", "relative_intensity": null, "raman_active": true, "kinetic_energy": "O 93%"}, {"frequency_cm-1": 461, "symmetry": "Au (∥ b)", "relative_intensity": 9, "raman_active": false, "kinetic_energy": "O 92%"}, {"frequency_cm-1": 603, "symmetry": "Bu (⊥ b)", "relative_intensity": 70, "raman_active": false, "kinetic_energy": "O 85%", "motion": "stretches Nb–O"}, {"frequency_cm-1": 688, "symmetry": "Ag", "relative_intensity": null, "raman_active": true, "kinetic_energy": "O 89%", "motion": "stretches Nb–O"}, {"frequency_cm-1": 729, "symmetry": "Bu (⊥ b)", "relative_intensity": 79, "raman_active": false, "kinetic_energy": "O 84%", "motion": "stretches Nb–O"}, {"frequency_cm-1": 739, "symmetry": "Au (∥ b)", "relative_intensity": 100, "raman_active": false, "kinetic_energy": "O 82%, Nb 18%", "motion": "stretches Nb–O"}, {"frequency_cm-1": 835, "symmetry": "Bg", "relative_intensity": null, "raman_active": true, "kinetic_energy": "O 84%, Nb 16%", "motion": "stretches Nb–O"}, {"frequency_cm-1": 884, "symmetry": "Ag", "relative_intensity": null, "raman_active": true, "kinetic_energy": "O 95%", "motion": "stretches Nb–O"}, {"frequency_cm-1": 923, "symmetry": "Bu (⊥ b)", "relative_intensity": 37, "raman_active": false, "kinetic_energy": "O 99%", "motion": "stretches Nb–O"}]}, "ground_state": {"method": "r²SCAN", "program": "dft", "energy_above_hull_meV_per_atom": 65, "magnetic_order": "none"}, "notes_on_the_results": {"notes": ["The Born charges, as means over directions and each element's atoms, are 2.42 for Mg, 5.01 for Nb and −2.12 for O. A line's dipole needn't follow from the mean Born charges, since their principal values run from 3.91 to 6.55 for Nb and from −6.66 to −0.74 for O.", "The polar mode at 5 cm⁻¹ is so soft that a small error in the forces would move it far.", "The lowest vibration at Γ, at 5 cm⁻¹, is too near zero to tell whether the crystal would distort.", "The remaining notes are on the crystal's structure and ground state.", "Another structure of this formula, one built by analogy with a form of Mg₂V₂O₇, in space group P-1, lies 20 meV per atom below the crystal."]}, "run_times": {"this_property": ["r²SCAN DFPT Γ-point phonons, permittivity and Born charges with their ground state (11 atoms, 75 k-points, further k-points of its own for the field's response): 22 s on 16 vCPUs (AMD EPYC)."]}}